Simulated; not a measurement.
{"formula": "Sc5CoIn4", "space_group": "P4/mmm", "property": "orbital make-up of the electronic states", "method": {"name": "r²SCAN, with Löwdin's projections of the states", "program": "our DFT code", "known_error": "In our tests on 61 crystals, our DFT code and VASP agreed within 0.05 eV on a centre and 1 point on a share nine times in ten, but another choice of orbitals often changes a share by 10 to 60% of itself, and typically moves a centre by 0.1 eV, or by 0.3 for an early metal's d and 0.7 for a metal's p."}, "notes": ["Our DFT code projects the states on free atoms' orbitals, made orthogonal by Löwdin's method, and our own script averages over energy, so counts and shares are approximate.", "A shell's centre is the mean energy of the middle 80% of its filled states, over all its element's atoms, and its marks are the means around their 10% and 90% points. Its count includes its share of the bonds, so a formally empty shell has one too.", "Energies are from the Fermi level, and states are counted down to −12 eV, or −17 for Sc 3d, In 5s and In 5p. A shell may have gaps between its marks, so its centre is a mean and needn't be a level. Weight in a distant band can pull a mark far out, and the centre too.", "Densities of states are of both spins, and are converged to about 5%, except beside narrow peaks and in dips. Those at the Fermi level are averaged over about 0.1 eV, so beside a steep edge they take in its tail.", "The rest of the states lies in shells that aren't named, such as most elements' outer s, or in no orbital, as between the atoms. Most metals' empty p shells aren't projected on, so their neighbours' counts and shares take in part of that weight.", "The d shell of Sc is wide enough to take in part of the neighbours' states, so its weight in the filled states and at the Fermi level can be too high.", "These states are calculated without spin–orbit coupling, which would split In 5p.", "The remaining notes are on the crystal's structure and ground state.", "r²SCAN puts the magnetic metals Cr, Fe and Co too low in energy beside many of their compounds, so one that has been made can seem unstable, most of all where that element is among its competing phases.", "r²SCAN can give a metal moments that are too large, or that the real one lacks, and can choose the wrong order."], "caution": "The crystal's structure or ground state is in some doubt; see the notes after the results.", "values": {"filled_shells": {"Sc 3d": {"electrons_per_atom": 1.9, "centre_eV": -1.63, "lower_mark_eV": -4.4, "upper_mark_eV": -0.3}, "Co 3d": {"electrons_per_atom": 7.8, "centre_eV": -2.31, "lower_mark_eV": -3.5, "upper_mark_eV": -1.3}, "In 5s": {"electrons_per_atom": 1.2, "centre_eV": -5.97, "lower_mark_eV": -8.1, "upper_mark_eV": -2.9}, "In 5p": {"electrons_per_atom": 2.5, "centre_eV": -2.58, "lower_mark_eV": -6.2, "upper_mark_eV": -0.8}}, "states_at_the_fermi_level_per_eV_per_atom": 0.43, "mean_states_per_eV_per_atom_in_ranges_from_the_fermi_level": {"−1.5 to 0 eV": 0.65, "−0.3 to 0 eV": 0.43, "0 to 0.3 eV": 0.44, "0 to 1.5 eV": 0.8}, "shares_at_the_fermi_level_percent": {"Sc 3d": 69, "In 5p": 18, "Co 3d": 3, "In 5s": 2, "the rest": 7}, "states_at_the_fermi_level_per_eV_per_atom_of_its_element": {"Sc 3d": 0.6, "Co 3d": 0.14, "In 5s": 0.023, "In 5p": 0.2}}, "structure": {"cell": {"a": 3.249, "c": 19.94}, "sites": [["Sc", "1a", 0, 0, 0], ["Sc", "2g", 0, 0, 0.2141], ["Sc", "2g", 0, 0, 0.4247], ["Co", "1d", 0.5, 0.5, 0.5], ["In", "2h", 0.5, 0.5, 0.1069], ["In", "2h", 0.5, 0.5, 0.3188]], "relaxed_in": "r²SCAN", "starting_structure": "a calculated one from the Alexandria database"}, "ground_state": {"method": "r²SCAN", "program": "our DFT code", "energy_above_hull_meV_per_atom": 3, "magnetic_order": "ferrimagnetic", "kind_of_order_is_decided_in_this_method": false}, "notes_on_the_results": {"notes": ["Within 1.5 eV of the Fermi level the density of states, per eV and atom and averaged over about 0.1 eV, is highest (1.22) at the upper end of that range. Within 1.5 eV of the Fermi level it is lowest (0.41) at −0.25 eV.", "The remaining notes are on the crystal's structure and ground state.", "The magnetic order is undecided, since the lowest states are too close to rank with confidence."]}, "run_times": {"this_property": ["Our DFT code, r²SCAN single point with density of states (10 atoms, 363 k-points, 1,600-point k-mesh for the density of states, spin-polarised): 42 s on 16 vCPUs (AMD EPYC)."]}}